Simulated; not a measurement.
{"formula": "Tb4Fe3B6", "space_group": "C2/m", "property": "surface energy and work function", "of": {"face": "(1 1 0)", "termination": "half a plane of B, with Tb at 0.26 Å, Tb at 1.26 Å, 2 B at 1.52 Å and Fe at 1.71 Å beneath it as cut"}, "method": {"name": "r²SCAN on a slab", "program": "our DFT code", "known_error": "In our r²SCAN tests on four faces of Fe and Ni, work functions were 0.25 to 1.0 eV too low, and Fe's mean surface energy matched measurement; other magnets' are untested."}, "notes": ["The slab was started in the crystal's magnetic order, and no other was tried at the face.", "The surface stress is rough: in our test on one face of a metal, it went from 0.8 to 1.9 N/m with the mesh and the thickness.", "The moments are sizes, for each element's outermost atoms, however deep those lie. Each is within a sphere whose radius is about 0.4 of its atom's shortest bond, so a change in that bond at the face changes the value by that alone.", "The cut leaves half of one plane on each side, and a face that ends in a whole plane can have very different values.", "The cut breaks 20.3 Tb–B (2.64 to 2.66 Å), 15.2 Tb–Fe (3.15 to 3.31 Å), 10.2 Tb–Tb (3.08 to 3.09 Å), 5.1 B–B (1.77 to 1.78 Å) and 5.1 Fe–B (2.17 to 2.18 Å) bonds per nm², for the two new faces together.", "The slab is bare and stoichiometric. A learned potential (PET-OMat) chose its cut and starting positions, from which r²SCAN relaxed it. A reconstruction may have been missed, and no other thickness was tried.", "The remaining notes are on the crystal's structure and ground state.", "Tb is calculated as trivalent, with its 4f electrons held in the core, so their moment and levels are left out. Its PAW file is pslibrary's, regenerated with an added f projector that was set by agreement with VASP.", "r²SCAN puts the magnetic metals Cr, Fe and Co too low in energy beside many of their compounds, so one that has been made can seem unstable, most of all where that element is among its competing phases.", "r²SCAN can give a metal moments that are too large, or that the real one lacks, and can choose the wrong order."], "caution": "Some of these results are doubtful; see the notes after them.", "values": {"surface_energy_J_per_m2": 1.94, "work_function_eV": 2.52, "tensile_surface_stress_averaged_over_directions_N_per_m": 2.3, "outer_atoms_move_out_from_slab_middle_A": {"B": -0.14}, "moment_within_spheres_of_topmost_atoms_μB": {"Fe": 2.12}, "their_moment_within_spheres_in_the_crystal_μB": {"Fe": 1.85}}, "structure": {"cell": {"a": 9.282, "b": 5.335, "c": 7.558, "beta": 105.34}, "sites": [["Tb", "4i", 0.2253, 0, 0.77], ["Tb", "4i", 0.4433, 0, 0.2313], ["Fe", "2a", 0, 0, 0], ["Fe", "4i", 0.1277, 0, 0.3322], ["B", "4h", 0, 0.1678, 0.5], ["B", "8j", 0.1668, 0.3339, 0.5012]], "relaxed_in": "r²SCAN", "starting_structure": "a calculated one from the Materials Project", "slab": {"atoms": 78, "thickness_A": 13.7, "surface_cell": {"a": 8.2, "b": 10.21, "gamma": 109.9}}}, "ground_state": {"method": "r²SCAN", "program": "our DFT code", "energy_above_hull_meV_per_atom": 70, "magnetic_order_without_4f_moments": "antiferromagnetic"}, "notes_on_the_results": {"notes": ["Relaxing moves Tb atoms by up to 1.0 Å, so the values are of a face that has rearranged, and may no longer end as it was cut.", "Another cut of this face gives 1.85 J/m², as the mean of its two sides.", "Another cut of this face gives 1.92 J/m², as the mean of its two sides.", "The remaining notes are on the crystal's structure and ground state.", "The crystal's relaxation began in space group R-3m with 13 atoms in the primitive cell, and didn't keep that symmetry."]}, "run_times": {"this_property": ["The learned potential PET-OMat, first guess at the structure, which DFT may not use (26 atoms): 10 s on 4 vCPUs (AMD EPYC).", "The learned potential PET-OMat, screening and relaxations of candidate slabs, 4 runs: from 73 s (at most 96 atoms, 1 face) to 2.9 min (at most 165 atoms, 7 faces) on 16 vCPUs, summing to 8.7 min.", "Our DFT code, r²SCAN relaxation in a fixed cell, 6 runs (spin-polarised, cell with vacuum): from 2.3 min (52 atoms, 28 k-points, 5 steps) to 41 min (78 atoms, 20 k-points, 14 steps) on 16 vCPUs, summing to 97 min.", "Our DFT code, r²SCAN single point, 9 runs (spin-polarised): from 3.3 min (26 atoms, 594 k-points) to 56 min (78 atoms, 44 k-points, cell with vacuum) on 16 vCPUs, summing to 2.4 h.", "Together these used 67 vCPU-hours.", "These runs were for 6 cuts of its faces together."]}}